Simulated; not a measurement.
{"property": "adsorption energy", "adsorbate": "MoOCl4", "adsorbate_name": "tetrachlorooxomolybdenum", "adsorbate_formula": "Cl4MoO", "surface": "amorphous SiO₂ with 4.1 OH per nm²", "series": ["Adsorption of compounds of Mo on amorphous SiO₂ with 4.1 OH per nm², changing the ligands", "Adsorption of MoOCl4 on hydroxylated amorphous oxides, changing the oxide", "Adsorption of MoOCl4 on hydroxylated SiO₂, changing its form and face", "Adsorption of MoOCl4 on the metals, nitrides and oxides that meet in selective deposition, changing the surface", "Adsorption of MoOCl4 on amorphous SiO₂, changing how the surface is ended"], "definition": "The energy of the slab with one adsorbate, less those of the relaxed clean slab and the free adsorbate, so that a negative one means binding. It has no zero-point, thermal or spin–orbit term.", "method": "Plane-wave PAW DFT, with a dipole correction and Gaussian smearing of 0.01 eV, extrapolated to none. r²SCAN+rVV10 relaxed the slabs at a cutoff of 570 eV with the Γ point. rev-vdW-DF2, RPBE-D3, HSE06-D3 and ωB97M-V are self-consistent single points on those structures, at 510 eV (570 for ωB97M-V). D3 is the dftd3 library's, with zero damping for RPBE and Becke–Johnson damping for HSE06. The free adsorbate is in a box, at Γ. The DFT code's cutoffs are the middle of a smooth edge, and its single points have its search for lower electronic states. The slab's runs have no spin, and that with the adsorbate was tested for a magnetic state.", "slab": "The slab was cut from a glass that the learned potential PET-MAD-S 1.6 quenched from the melt, and that r²SCAN+rVV10 relaxed to zero stress. Its lower part is held, and the cut bonds there are capped with H or OH. That potential chose which silanols to condense, and annealed the top, and r²SCAN+rVV10 then chose among several forms. Its cell has 60 O, 29 Si and 12 H, and one adsorbate on one side, which is 0.69 per nm².", "search": "The learned potential PET-MAD with D3 and another learned potential proposed poses from 208 starts and 48 further moves. DFT took a few steps in 10 trials, and went on to relax 4. The search was for the whole molecule, and didn't look for its reactions, whose products may lie much lower. Starts were put in contact, so a barrier may lie between the gas and a structure here.", "known_errors": "Against 14 measured energies of small molecules on hydroxylated silica, r²SCAN+rVV10 failed our check. It missed them by 0.51 eV on average (95% of their mean), mostly binding too strongly, and changes between like cases by 0.30 eV (326%). The other methods' errors in the energies were 83% in rev-vdW-DF2, 78% in RPBE-D3, 101% in HSE06-D3 and 93% in ωB97M-V. All but one of those cases set a powder against the best site of a small patch of glass, which has deep hollows and strained Si. They leave out additions across a Si–O bond, by a rule made after the first results. On quartz, the one crystal, r²SCAN+rVV10's error was 5%. None of those adsorbates had Cl or Mo. In 76 adsorptions of molecules on silicon and, less often, its oxide and nitride, mostly weak ones, the mean differences from our values corrected to CCSD(T) were 8% (0.05 eV) for r²SCAN+rVV10, 10% for rev-vdW-DF2, 12% for ωB97M-V, 15% for RPBE-D3 and 17% for HSE06-D3. In 70 random cases, two searches that were at least as thorough as this one differed by over 0.05 eV in five (by up to 1.2 eV, or about 50%), and in a sixth only one of them found a minimum with the molecule whole. So a lower structure is missed in a few per cent or more. In 25 cases, 1.3 to 2 times the area moved the energy by 0.02 eV on average (1%), and 0.19 at most. In 27 cases on nine crystalline faces, a slab half as thick again moved it by 0.01 eV on average (1%) and 0.08 at most, but on rutile TiO₂(110) the thickness moved it by up to 0.3 eV (12%). ", "notes": ["This is one patch of 1.5 nm² of one glass, whose sites differ from each other and from other patches'. It has strained small rings, and hollows about 5 Å deep.", "The energies here count from a higher, metastable form."], "adsorption_energy_eV": {"r²SCAN+rVV10": -0.96, "rev-vdW-DF2": -0.78, "RPBE-D3": -0.77, "HSE06-D3": -0.97, "ωB97M-V": -0.99}, "agreement": "The 5 functionals agree on the sign. They span 0.22 eV, or 23% of r²SCAN+rVV10's value.", "log10_of_the_desorption_rate_per_s": {"about": "Only an estimate, which takes the binding energy for the barrier. Its prefactor of 1e16 per second is assumed, and could be off by two or three powers of ten. Each 0.1 eV of error in the energy is about another, and r²SCAN+rVV10 mostly binds too strongly, so the true rate is probably higher, and may lie outside the range. A reaction may come first.", "150 °C": {"r²SCAN+rVV10": 5, "range_over_the_functionals": [4, 7]}, "300 °C": {"r²SCAN+rVV10": 8, "range_over_the_functionals": [7, 9]}}, "in_r²SCAN+rVV10": {"geometry": {"about": "A bond here is a distance within 0.4 Å of the sum of two covalent radii, or 0.3 Å with H.", "binding": "Its Mo is bonded to 1 O of the surface. It accepts 1 hydrogen bond.", "bonds_to_the_surface": {"adsorbate Mo (which had bonds to 4 Cl and 1 O) to surface O (which had bonds to 1 H and 1 Si)": {"ang": [2.42], "bond_index_ICOBI": [0.16]}}, "hydrogen_bonds_ang": [{"surface O–H···Cl": 2.36}], "height_of_its_lowest_Cl_over_the_outermost_O_ang": 1.66, "its_most_changed_bonds_free_and_adsorbed_ang": {"Mo–Cl": [[2.289, 2.389], [2.289, 2.275], [2.289, 2.302], [2.289, 2.292]], "Mo–O": [[1.651, 1.652]]}, "largest_move_in_the_slab_but_for_H_ang": {"O": 0.22}, "shortest_distance_to_its_periodic_images_ang": 7.66}, "parts_of_the_energy_eV": {"straining_the_slab": 0.12, "straining_the_adsorbate": 0.23, "joining_the_two_in_those_shapes": -1.31}, "rVV10's_term_within_the_whole_eV": -0.31, "bader_charges_e": {"net_on_the_adsorbate's_atoms": -0.02, "at_its_closest_bonds_before_and_after": {"adsorbate Mo (which had bonds to 4 Cl and 1 O)": [2.39, 2.45], "surface O (which had bonds to 1 H and 1 Si)": [-1.49, -1.5]}}, "dipole_of_the_free_adsorbate_debye": 0.21, "shift_of_the_vacuum_level_on_adsorption_eV": 0.29, "vibrations": {"about": "Harmonic and unscaled. The slab is fixed but for atoms bonded to the adsorbate (unless 6.5 or more times as heavy as their partner), so some modes are partly the slab's. The zero-point change is with all of it fixed. The adsorbed list has only modes with over 12% of their kinetic energy on the adsorbate, so it may lack the Mo–O stretching against the surface, in which mostly the slab's lighter atom moves. Modes against the surface are rough, and those under 100 cm⁻¹ aren't listed.", "free_per_cm": [1054, 408, 406, 394, 307, 260, 259, 224, 175, 158, 157], "adsorbed_per_cm": [1047, 392, 390, 361, 283, 268, 255, 204, 181, 156, 138, 111], "change_of_zero_point_energy_on_adsorption_eV": 0.02}, "other_relaxed_structures": [{"binding": "Its Mo is bonded to 1 O of the surface. It accepts 1 hydrogen bond.", "closest_bonds": ["adsorbate Mo (which had bonds to 4 Cl and 1 O) to surface O (which had bonds to 1 H and 1 Si), 2.46 Å"], "energy_from_the_same_zero_eV": -0.81}, {"binding": "No atom of it is within bonding distance of the surface, and it has no ordinary hydrogen bond.", "energy_from_the_same_zero_eV": -0.8}, {"binding": "No atom of it is within bonding distance of the surface. It accepts 1 hydrogen bond.", "energy_from_the_same_zero_eV": -0.75}], "structure": {"about": "In Å, from the slab's nearest atom, with z along the outward normal.", "cell_ang": [[12.048, 0.0, 0.0], [-0.184, 12.041, 0.0], [0.0, 0.0, 32.0]], "adsorbate": ["Mo -3.31 1.04 1.96", "O -3.07 0.83 3.58", "Cl -5.53 0.57 1.79", "Cl -2.79 -1.08 1.25", "Cl -3.72 3.30 1.97", "Cl -1.06 1.60 1.37"], "nearest_atoms_of_the_slab": ["H 0.00 0.00 0.00", "O -3.55 1.46 -0.41", "H -3.25 2.39 -0.61", "H -1.55 3.54 -0.62", "O -2.10 -0.36 -1.79", "O -2.42 3.65 -1.05", "O 0.34 -0.55 -0.72", "H 1.07 3.69 -0.23", "O -4.63 -0.60 -1.62", "O 0.29 4.02 -0.68", "Si -3.47 0.50 -1.73", "O -3.53 -3.12 -1.67", "H -2.63 -2.96 -1.99"]}}, "orbital_levels_from_the_vacuum_eV": {"about": "A thin slab's edges differ from a thick crystal's, and may be those of either face. An empty level within 1.2 eV of the vacuum is left out.", "r²SCAN+rVV10": {"clean_slab_over_the_whole_zone": {"highest_filled": -8.15, "lowest_empty": -1.94}, "free_adsorbate": {"highest_filled": -7.88, "lowest_empty": -6.22}, "with_the_adsorbate_on_the_mesh": {"highest_filled": -8.02, "lowest_empty": -6.21, "shares_of_those_on_the_adsorbate": [0.96, 0.98]}}, "HSE06": {"clean_slab_over_the_whole_zone": {"highest_filled": -9.09, "lowest_empty": -1.75}, "free_adsorbate": {"highest_filled": -8.49, "lowest_empty": -6.0}, "with_the_adsorbate_on_the_mesh": {"highest_filled": -8.62, "lowest_empty": -5.98, "shares_of_those_on_the_adsorbate": [0.97, 0.98]}}}, "runs_below": "They are those on the slab with its adsorbate, and any that ran out of memory. The references' had like inputs, and are left out with their warnings. The first steps were stopped after six on purpose, which the DFT code can call a failure.", "run_times": ["relaxations with a learned potential, and not DFT (107 atoms): 23 s on one shared H100.", "search for poses with the learned potential PET-MAD-S 1.6.0 and D3 (107 atoms): 1,667 s on 16 vCPUs (AMD EPYC).", "r²SCAN+rVV10 first steps from several poses in the DFT code, 3 runs (107 atoms): 189 to 353 s each on 8 vCPUs (AMD EPYC).", "r²SCAN+rVV10 relaxation, 4 runs (107 atoms): 47 to 152 s each on 8 vCPUs (AMD EPYC).", "r²SCAN+rVV10 forces at displaced structures, for vibrations, in the DFT code (107 atoms): 1,586 s on 8 vCPUs (AMD EPYC).", "r²SCAN+rVV10 single point, 4 runs (107 atoms): 142 to 399 s each on 8 vCPUs (AMD EPYC).", "rev-vdW-DF2 and RPBE single points (107 atoms): 39 s on 8 vCPUs (AMD EPYC).", "HSE06 single point (107 atoms): 14 s on one H200.", "ωB97M-V single point (107 atoms): 23 s on one H200."]}